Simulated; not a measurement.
{"formula": "Cd3Se2S", "space_group": "Cc", "property": "point defect", "of": {"defect": "S vacancy"}, "method": {"name": "HSE06 supercell at one k-point, with the atoms held where r²SCAN+rVV10 left them after a search in PBEsol, and corrected for its size", "program": "VASP 6.6.1, with our DFT code for the band gap and the permittivities, and pydefect 0.10.1 for the correction", "known_error": "Seven anion vacancies' levels were 0.5 eV from measured ones on average."}, "notes": ["Charges from +2 to 0 were calculated, in a supercell of 48 atoms whose images lie 11.2 Å apart. There, at one mean-value k-point, away from Γ, VASP relaxed seven defect structures with PBEsol, and then, with r²SCAN+rVV10, the best at each charge that the defect held. A relaxation stops, often at its first step in the second functional, once it is predicted to gain under 4 meV more in the first or 8 meV in the second, and that gain is counted. One that runs out of steps may have up to 50 meV left. The size correction (after Kumagai and Oba) uses a static permittivity of 9.6.", "The remaining notes are on the crystal's structure and ground state.", "The gap in r²SCAN+rVV10 is typically 20 to 30% too narrow, by our tests."], "caution": "Some of these results are doubtful; see the notes after them.", "structure": {"cell": {"a": 7.366, "b": 12.766, "c": 7.362, "beta": 109.42}, "sites": [["Cd", "4a", 0, 0.0779, 0], ["Cd", "4a", 0.0025, 0.2439, 0.5121], ["Cd", "4a", 0.0154, 0.4163, 0.0131], ["Se", "4a", 0.3802, 0.084, 0.1332], ["Se", "4a", 0.3814, 0.2524, 0.6327], ["S", "4a", 0.3809, 0.4185, 0.1338]], "relaxed_in": "r²SCAN+rVV10", "starting_structure": "a calculated one from the Alexandria database"}, "values": {"host_band_gap_eV": 1.69, "stable_charges": [2, 0], "further_charges_may_be_stable": true, "transition_levels": [{"charges": "+2/0", "above_valence_band_eV": 1.17, "below_conduction_band_eV": 0.52}]}, "ground_state": {"method": "r²SCAN+rVV10", "program": "our DFT code", "energy_above_hull_meV_per_atom": 3, "magnetic_order": "none"}, "notes_on_the_results": {"notes": ["VASP then ran HSE06 on two of the defect's structures and on the perfect cell, with the atoms held. Those are the states that were stable in r²SCAN or might become so, and the hybrid hasn't tested any other charge. The valence-band top is the perfect cell's highest level, moved by r²SCAN's step from its k-point to the true top, and the gap of 1.7 eV is HSE06's by our DFT code.", "As the Fermi level rises through the gap, the defect's charge goes from +2 to 0. (+2/0) lies 1.17 eV above the valence-band top and 0.52 eV below the conduction-band bottom. It takes more than one electron at once (negative U), and there the charge +1 lies 0.45 eV higher by a hydrogen-like estimate. No negative state was found to be stable in the gap.", "Counting from the valence-band top, the study from r²SCAN+rVV10's energies, in the same gap, has (+2/0) at 0.92 eV.", "At a charge of +2, its 4 nearest Cd (at first 2.54 Å away) move about 0.65 Å outwards. At a charge of 0, its 4 nearest Cd (at first 2.54 Å away) move by up to 0.6 Å outwards and 0.6 Å inwards.", "No run was made at a negative charge, since the search stops where PBEsol shows no level of the defect's own for more electrons, so such a state isn't ruled out."]}, "run_times": {"this_property": ["Our DFT code, r²SCAN single point, 2 runs (12 atoms): 14 s (3×3×3 k-mesh) and 37 s (5×5×5 k-mesh) on 4 vCPUs (AMD EPYC).", "Our DFT code, r²SCAN single point with band energies (12 atoms, 3×3×3 k-mesh, bands at 78 k-points): 16 s on 16 vCPUs (AMD EPYC).", "Our DFT code, r²SCAN single point with band energies, 2 runs (12 atoms): 17 s (4×4×4 k-mesh, bands at 4 k-points) and 18 s (3×3×3 k-mesh, bands at 11 k-points) on 4 vCPUs (AMD EPYC).", "Our DFT code, HSE06 single point with band energies (12 atoms, 60 k-points, bands at 1 k-point): 3.4 min on 16 vCPUs (AMD EPYC).", "Our DFT code, r²SCAN DFPT Γ-point phonons, permittivity and Born charges with their ground state (12 atoms, 80 k-points, 6×6×6 k-mesh for the density and further k-points of its own for the field's response): 5.8 min on 16 vCPUs (AMD EPYC).", "pydefect, finite-size charge corrections, 6 runs: 2 to 3 s each on 4 vCPUs, summing to 14 s.", "Its runs, timed or not, include those on the perfect crystal, and the semilocal search for the defect's structures."]}}